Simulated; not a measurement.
{"formula": "Zr3Ru3SiP2", "space_group": "P-62m", "property": "orbital make-up of the electronic states", "method": {"name": "r²SCAN, with Löwdin's projections of the states", "program": "our DFT code", "known_error": "In our tests on 61 crystals, our DFT code and VASP agreed within 0.05 eV on a centre and 1 point on a share nine times in ten, but another choice of orbitals often changes a share by 10 to 60% of itself, and typically moves a centre by 0.1 eV, or by 0.3 for an early metal's d and 0.7 for a metal's p."}, "notes": ["Our DFT code projects the states on free atoms' orbitals, made orthogonal by Löwdin's method, and our own script averages over energy, so counts and shares are approximate.", "A shell's centre is the mean energy of the middle 80% of its filled states, over all its element's atoms, and its marks are the means around their 10% and 90% points. Its count includes its share of the bonds, so a formally empty shell has one too.", "Energies are from the Fermi level, and states are counted down to −12 eV, or −17 for Zr 4d, Si 3p and P 3p. A shell may have gaps between its marks, so its centre is a mean and needn't be a level. Weight in a distant band can pull a mark far out, and the centre too.", "Densities of states are of both spins, and are converged to about 5%, except beside narrow peaks and in dips. Those at the Fermi level are averaged over about 0.1 eV, so beside a steep edge they take in its tail.", "The rest of the states lies in shells that aren't named, such as most elements' outer s, or in no orbital, as between the atoms. Most metals' empty p shells aren't projected on, so their neighbours' counts and shares take in part of that weight."], "structure": {"cell": {"a": 6.481, "c": 3.813}, "sites": [["Zr", "3f", 0.4244, 0, 0], ["Ru", "3g", 0.7538, 0, 0.5], ["Si", "1a", 0, 0, 0], ["P", "2d", "1/3", "2/3", 0.5]], "relaxed_in": "r²SCAN", "starting_structure": "a calculated one, made by putting other elements into a structure from the Materials Project or the Crystallography Open Database and relaxing it with the learned potential PET-OMat"}, "values": {"filled_shells": {"Zr 4d": {"electrons_per_atom": 3.1, "centre_eV": -3.2, "lower_mark_eV": -7.5, "upper_mark_eV": -0.8}, "Ru 4d": {"electrons_per_atom": 7.4, "centre_eV": -2.9, "lower_mark_eV": -5.5, "upper_mark_eV": -1.1}, "Si 3p": {"electrons_per_atom": 2.8, "centre_eV": -4.21, "lower_mark_eV": -6.1, "upper_mark_eV": -1.3}, "P 3p": {"electrons_per_atom": 3.6, "centre_eV": -4.92, "lower_mark_eV": -6.4, "upper_mark_eV": -2.2}}, "states_at_the_fermi_level_per_eV_per_atom": 0.47, "mean_states_per_eV_per_atom_in_ranges_from_the_fermi_level": {"−1.5 to 0 eV": 0.51, "−0.3 to 0 eV": 0.35, "0 to 0.3 eV": 0.53, "0 to 1.5 eV": 0.61}, "shares_at_the_fermi_level_percent": {"Zr 4d": 44, "Ru 4d": 38, "Si 3p": 6, "P 3p": 4, "the rest": 8}, "states_at_the_fermi_level_per_eV_per_atom_of_its_element": {"Zr 4d": 0.62, "Ru 4d": 0.54, "Si 3p": 0.25, "P 3p": 0.088}}, "ground_state": {"method": "r²SCAN", "program": "our DFT code", "energy_above_hull_meV_per_atom": 0, "magnetic_order": "none"}, "notes_on_the_results": {"notes": ["Within 1.5 eV of the Fermi level the density of states, per eV and atom and averaged over about 0.1 eV, is highest (1.31) at the lower end of that range. Within 1.5 eV of the Fermi level it is lowest (0.32) at −0.25 eV."]}, "run_times": {"this_property": ["Our DFT code, r²SCAN single point with density of states (9 atoms, 441 k-points, 2,448-point k-mesh for the density of states): 20 s on 16 vCPUs (AMD EPYC)."]}}